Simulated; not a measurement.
{"formula": "P4O8", "space_group": "C2/c", "property": "orbital make-up of the electronic states", "method": {"name": "r²SCAN+rVV10, with Löwdin's projections of the states", "program": "our DFT code", "known_error": "In our tests on 61 crystals, our DFT code and VASP agreed within 0.05 eV on a centre and 1 point on a share nine times in ten, but another choice of orbitals often changes a share by 10 to 60% of itself, and typically moves a centre by 0.1 eV, or by 0.3 for an early metal's d and 0.7 for a metal's p."}, "notes": ["Our DFT code projects the states on free atoms' orbitals, made orthogonal by Löwdin's method, and our own script averages over energy, so counts and shares are approximate.", "A shell's centre is the mean energy of the middle 80% of its filled states, over all its element's atoms, and its marks are the means around their 10% and 90% points. Its count includes its share of the bonds, so a formally empty shell has one too.", "What a shell has below the lowest energy that is counted, as in the 2s bands of N, O and F, is left out, so its count can be short.", "Energies are from the valence-band top, and states are counted down to −12 eV. A shell may have gaps between its marks, so its centre is a mean and needn't be a level. Weight in a distant band can pull a mark far out, and the centre too.", "The shares of the highest filled and the lowest empty state are means over any states that are degenerate with them. Those within 0.3 eV can differ, since a flatter band nearby can outweigh that state.", "The rest of the states lies in shells that aren't named, such as most elements' outer s, or in no orbital, as between the atoms.", "The remaining notes are on the crystal's structure and ground state.", "In a crystal of molecules, the gap in r²SCAN+rVV10 was typically 35 to 45% narrower than by G₀W₀ in our tests."], "values": {"filled_shells": {"P 3p": {"electrons_per_atom": 1.5, "centre_eV": -5.11, "lower_mark_eV": -9.7, "upper_mark_eV": -0.5}, "O 2p": {"electrons_per_atom": 4.9, "centre_eV": -4.2, "lower_mark_eV": -9.3, "upper_mark_eV": -1.7}}, "shares_within_0.3_eV_of_the_valence_band_top_percent": {"P 3p": 44, "O 2p": 27, "the rest": 29}, "shares_within_0.3_eV_of_the_conduction_band_bottom_percent": {"P 3p": 68, "O 2p": 4, "the rest": 28}, "shares_of_the_highest_filled_state_percent": {"P 3p": 41, "O 2p": 28, "the rest": 31}, "shares_of_the_lowest_empty_state_percent": {"P 3p": 70, "O 2p": 3, "the rest": 27}}, "structure": {"cell": {"a": 9.566, "b": 10.094, "c": 6.623, "beta": 97.73}, "sites": [["P", "8f", 0.0375, 0.1822, 0.04], ["P", "8f", 0.1438, 0.3862, 0.3281], ["O", "4e", 0, 0.115, 0.25], ["O", "4e", 0, 0.4654, 0.25], ["O", "8f", 0.0971, 0.2924, 0.4984], ["O", "8f", 0.1607, 0.2905, 0.1444], ["O", "8f", 0.2383, 0.0271, 0.6055]], "relaxed_in": "r²SCAN+rVV10", "starting_structure": "a calculated one from the Materials Project"}, "ground_state": {"method": "r²SCAN+rVV10", "program": "our DFT code", "energy_above_hull_meV_per_atom": 75, "magnetic_order": "none"}, "notes_on_the_results": {"notes": ["The remaining notes are on the crystal's structure and ground state.", "Another structure of this formula, one built by analogy in space group Pnma, whose strongest bonds, judged by their lengths, form layers, lies 66 meV per atom below the crystal."]}, "run_times": {"this_property": ["Our DFT code, r²SCAN+rVV10 single point with density of states (24 atoms, 4×4×4 k-mesh, 576-point k-mesh for the density of states): 41 s on 16 vCPUs (Intel Xeon)."]}}